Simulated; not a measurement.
{"formula": "BaRhAsO6", "space_group": "P312", "property": "lattice thermal conductivity", "of": {"temperature_K": 600}, "method": {"name": "the phonons' Boltzmann equation with three-phonon, four-phonon and isotope scattering but none by spins, and wave-like tunnelling between branches, on forces from r²SCAN", "program": "The DFT code, phono3py 4.13 and FourPhonon 1.3, with our own scripts for the force constants", "known_error": "In our test of r²SCAN near 300 K on 44 crystals that are bonded in three dimensions, it lay typically 13% above single crystals' measured values and 50% above polycrystals', and one in ten was off by a factor of 2. None of those was a metal or a magnet, or held hydrogen."}, "notes": ["The crystal is taken as perfectly ordered, and any mixing of its elements on one kind of site, as in a solid solution, would usually lower the conductivity, and greatly if their masses differ widely.", "The conductivity is a mean over directions, for the perfect lattice as it is at 0 K, whether or not that survives to this temperature.", "The force constants were fitted to the forces in 78 randomly displaced supercells, with Born charges found by perturbation theory with PBEsol+U, on the crystal as relaxed in that, with a U of 3.5 eV on Rh.", "The strongest bonds set the cubic forces' share, which says little of a loosely held atom.", "The carriers' medians are weighted by the heat that each mode carries, and that of the free path needn't be the product of the other two. These medians follow whichever modes still carry the heat, so more scattering can raise them.", "The carriers' speed along a direction is only its part that way, and the figures that name no direction are of the mean.", "Branches are counted from the lowest at each wavevector.", "The phonons' mesh has 1,089 wavevectors, and a listed mode's share of the heat is that of all its equivalent wavevectors together. The modes nearest Γ also stand for the longer waves that the mesh misses, so their shares, and those of the lowest frequencies, depend on the mesh.", "Tunnelling between branches is in the conductivity, and is left out of the shares of the heat and of the medians.", "The heat capacity and the diffusivity too are the vibrations' alone.", "Wavevectors q are in the reciprocal axes of the conventional cell.", "The remaining notes are on the crystal's structure and ground state.", "r²SCAN can choose the wrong magnetic order, or give one to a crystal that really has none."], "caution": "The crystal's structure or ground state is in some doubt; see the notes after the results.", "values": {"conductivity_W_per_m_K": 3.4, "conductivity_by_axis_W_per_m_K": {"a": 4.1, "b": 4.1, "c": 1.9}, "isotopically_pure_conductivity_W_per_m_K": 3.4, "conductivity_in_100_nm_grains_W_per_m_K": 2.9, "conductivity_by_axis_within_one_100_nm_grain_W_per_m_K": {"a": 3.6, "b": 3.6, "c": 1.5}, "frequency_below_which_heat_is_carried_in_100_nm_grains_cm-1": {"50%": 76, "90%": 249}, "percent_of_heat_by_the_lowest_three_branches_in_100_nm_grains": 61, "lattice_thermal_diffusivity_mm2_per_s": 1.3, "isochoric_heat_capacity_MJ_per_m3_K": 2.67, "heat_carriers": {"median_free_path_nm": 9.7, "median_speed_km_per_s": 2.6, "median_lifetime_ps": 4.3, "percent_of_heat_capacity_that_carries_half_the_heat": 2.7}, "heat_carriers_along_the_best_direction": {"median_speed_km_per_s": 2.1, "median_lifetime_ps": 4.0, "percent_of_heat_capacity_that_carries_half_the_heat": 1.9}, "heat_carriers_along_the_worst_direction": {"median_speed_km_per_s": 2.0, "median_lifetime_ps": 6.5, "percent_of_heat_capacity_that_carries_half_the_heat": 0.36}, "frequency_below_which_heat_is_carried_cm-1": {"50%": 67, "90%": 212}, "percent_of_heat_by_frequency_cm-1": {"0 to 50": 28, "50 to 100": 41, "100 to 150": 10, "150 to 200": 10, "200 to 250": 3, "250 to 300": 3, "300 to 350": 2, "over 350": 4}, "percent_of_heat_by_branch": {"1": 20, "2": 21, "3": 26, "4": 4, "5": 4, "6": 8, "7 to 27": 17}, "modes_that_carry_the_most_heat": [{"branch": 3, "at": "q = (1/11, 0, 0)", "equivalent_wavevectors": 6, "frequency_cm-1": 44, "speed_km_per_s": 5.9, "lifetime_ps": 18, "percent_of_heat": 6.6}, {"branch": 3, "at": "q = (1/11, 0, 1/9)", "equivalent_wavevectors": 12, "frequency_cm-1": 50, "speed_km_per_s": 5.4, "lifetime_ps": 7.5, "percent_of_heat": 4.0}, {"branch": 3, "at": "q = (0, 0, 1/9)", "equivalent_wavevectors": 2, "frequency_cm-1": 31, "speed_km_per_s": 4.7, "lifetime_ps": 39, "percent_of_heat": 3.2}, {"branch": 2, "at": "q = (1/11, 0, 1/9)", "equivalent_wavevectors": 12, "frequency_cm-1": 29, "speed_km_per_s": 3.0, "lifetime_ps": 19, "percent_of_heat": 3.0}, {"branch": 1, "at": "q = (1/11, 0, 1/9)", "equivalent_wavevectors": 12, "frequency_cm-1": 25, "speed_km_per_s": 3.4, "lifetime_ps": 9.9, "percent_of_heat": 2.1}, {"branch": 2, "at": "q = (1/11, 0, 0)", "equivalent_wavevectors": 6, "frequency_cm-1": 24, "speed_km_per_s": 3.4, "lifetime_ps": 9.5, "percent_of_heat": 1.2}, {"branch": 3, "at": "q = (1/11, 0, 2/9)", "equivalent_wavevectors": 12, "frequency_cm-1": 67, "speed_km_per_s": 3.9, "lifetime_ps": 5.3, "percent_of_heat": 1.2}, {"branch": 2, "at": "q = (1/11, 0, 2/9)", "equivalent_wavevectors": 12, "frequency_cm-1": 46, "speed_km_per_s": 2.9, "lifetime_ps": 8.5, "percent_of_heat": 1.0}], "heat_capacity_weighted_anharmonic_linewidth_percent_of_frequency": 3.4, "cubic_forces_at_classical_thermal_displacements_percent_of_harmonic": 20, "four_phonon_percent_of_heat_carrying_phonons_scattering": 11, "tunnelling_percent_of_conductivity": 11}, "structure": {"cell": {"a": 5.068, "c": 5.78}, "sites": [["Ba", "1a", 0, 0, 0], ["Rh", "1d", "1/3", "2/3", 0.5], ["As", "1f", "2/3", "1/3", 0.5], ["O", "6l", 0.3978, 0.016, 0.315]], "relaxed_in": "r²SCAN", "starting_structure": "a calculated one from the Alexandria database"}, "ground_state": {"method": "r²SCAN", "program": "dft", "energy_above_hull_meV_per_atom": 96, "magnetic_order": "antiferromagnetic"}, "notes_on_the_results": {"notes": ["The forces are those of the antiferromagnetic state that was calculated, at 0 K. Its spins then have less symmetry than the crystal, so the fit averages the force constants over their domains, and misses the harmonic forces by 1.9%. Heat that the spins carry is left out, and so is their scattering of phonons. That scattering would lower the lattice's part, above all where the spins are disordered. In our test at 300 K, MnF₂, MnO and MnTe, and NiO and Fe₂O₃ with a U, came out at 0.7 to 1.4 times their measured conductivities, but Cr₂O₃ at 3.4 times.", "The conductivity would be 12% higher without four-phonon scattering, and 1% lower in the relaxation-time approximation.", "Our own correction for the longest sound waves, which phono3py's mesh samples poorly, gives 8% of the conductivity.", "The grains' walls are taken to scatter every phonon. The conductivity in grains includes 0.36 W/(m K) of tunnelling, which was calculated again with the walls' scattering added to the modes' widths. The values by axis within one grain include tunnelling.", "Tunnelling isn't calculated again for the mean values without four-phonon scattering and with one isotope of each element, but is held at 0.36 W/(m K).", "By the fitted force constants, the lowest optical mode at Γ is 90 cm⁻¹, moving the atoms mostly perpendicular to c, with 66% of its kinetic energy on Ba, 13% on O and 12% on Rh; and the lowest mode of the waves that double the cell, at L, is 48 cm⁻¹, moving the atoms mostly perpendicular to c, with 41% of its kinetic energy on Ba, 26% on O, 19% on Rh and 14% on As. A mode can be low because its atoms are heavy, so these shares needn't show which atom is held most loosely.", "A separate calculation of its harmonic spectrum, by frozen waves, found no imaginary mode at its own wavevectors.", "The remaining notes are on the crystal's structure and ground state.", "Without a U, the gap in r²SCAN of a compound with moments on an open d shell can be several times too narrow.", "The ground state leaves out spin–orbit coupling, which is strong on Rh, and can change or remove the moments, and with them the order and any gap."]}, "run_times": {"this_property": ["Drawing of randomly displaced supercells: 2 s on 4 vCPUs (AMD EPYC).", "r²SCAN single point, 82 runs (spin-polarised): from 33 s (54 atoms, 36 k-points) to 7.1 min (90 atoms, 48 k-points) on 16 vCPUs, summing to 3.1 h.", "PBEsol+U single point, 4 runs (18 atoms, spin-polarised): from 18 s (24 k-points, light settings) to 33 s (36 k-points) on 4 vCPUs (Intel Xeon), summing to 1.7 min.", "PBEsol+U single point, 2 runs (18 atoms, spin-polarised): 14 s (150 k-points) and 48 s (192 k-points) on 16 vCPUs.", "PBEsol+U search for the lowest filling of the orbitals, 2 runs (18 atoms, 12 k-points, spin-polarised, light settings): 16 to 23 s each on 4 vCPUs (Intel Xeon).", "PBEsol+U relaxation (18 atoms, 72 k-points, spin-polarised, 6 steps): 44 s on 16 vCPUs (Intel Xeon).", "PBEsol+U single point with band energies, 3 runs (18 atoms, 150 k-points, spin-polarised): from 41 s (bands at 10 k-points) to 80 s (bands at 175 k-points) on 16 vCPUs (Intel Xeon), summing to 2.8 min.", "PBEsol+U DFPT permittivity and Born charges with their ground state (18 atoms, 150 k-points, further k-points of its own for the field's response, spin-polarised): 2.0 min on 16 vCPUs (AMD EPYC).", "phono3py and FourPhonon, phonon Boltzmann transport with three-phonon scattering and randomly sampled four-phonon processes, after a fit of force constants to given forces (9 atoms, 1,089 three-phonon q-points): 4.8 min on 16 vCPUs (AMD EPYC).", "Together these used 52 vCPU-hours."]}}